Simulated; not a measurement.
{"formula": "BaSeF6", "space_group": "R-3m", "property": "lattice thermal conductivity", "of": {"temperature_K": 300}, "method": {"name": "harmonic phonons by finite displacements in r²SCAN", "program": "Our DFT code for the forces and phonopy 4.13 for the interpolation, with our own scripts for the force constants and sums", "known_error": "In our tests of r²SCAN, 11 of 136 crystals with a measured structure had an imaginary mode, and in 7 crystals whose lowest mode was at 20i to 73i cm⁻¹, VASP's lay within 9 cm⁻¹ of it."}, "notes": ["Wavevectors q are in the reciprocal axes of the conventional cell. After ≡ comes the shortest equivalent one.", "The remaining notes are on the crystal's structure and ground state.", "The gap of a halide in r²SCAN is typically 25 to 35% too narrow, by our tests."], "structure": {"cell": {"a": 7.506, "c": 7.316}, "sites": [["Ba", "3a", 0, 0, 0], ["Se", "3b", 0, 0, 0.5], ["F", "18h", 0.1176, 0.8824, 0.6639]], "relaxed_in": "r²SCAN", "starting_structure": "a calculated one from the Alexandria database"}, "values": {"conductivity_W_per_m_K": null}, "ground_state": {"method": "r²SCAN", "program": "our DFT code", "energy_above_hull_meV_per_atom": 44, "magnetic_order": "none"}, "notes_on_the_results": {"notes": ["No conductivity was calculated, since the Boltzmann equation needs every phonon to be real.", "There are imaginary modes at 6 of the 6 wavevectors that were calculated. The lowest calculated mode is 143i cm⁻¹ at q = (0, 0, 3/2) ≡ (0, 1, 1/2). It has 96% of its kinetic energy on F. F moves furthest. So the crystal would distort at 0 K, unless zero-point motion prevents it. Heat can make such a structure stable, which harmonic phonons can't show."]}, "run_times": {"this_property": ["Our DFT code, r²SCAN single point, 28 runs: from 8 s (8 atoms, 128 k-points) to 35 s (16 atoms, 64 k-points) on 4 vCPUs (Intel Xeon), summing to 12 min.", "Our DFT code, r²SCAN single point, 11 runs (32 atoms, 32 k-points): 10 to 27 s each on 16 vCPUs, summing to 3.5 min.", "Our DFT code, r²SCAN DFPT permittivity and Born charges with their ground state (8 atoms, 100 k-points, further k-points of its own for the field's response): 21 s on 4 vCPUs (Intel Xeon).", "phonopy, phonon spectrum and thermal properties from given force constants (8 atoms): 2 s on 4 vCPUs (AMD EPYC).", "phonopy, phonon density of states from given force constants (8 atoms): 2 s on 4 vCPUs (AMD EPYC).", "Together these used 1.8 vCPU-hours."]}}